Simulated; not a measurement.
{"material": "amorphous Hf₁O₁.₇₁N₀.₁₉ on 4H-SiC", "family": "amorphous insulators on GaN and silicon carbide", "design": {"channel": "4H-SiC", "host": "Hf", "guest": null, "share": 0.2, "nitrogen": 0.1}, "what": "one cell of amorphous Hf₁O₁.₇₁N₀.₁₉", "formula": "Hf34N6O59", "method": "Quenched from the melt with the learned potential PET-MAD, which also gave the vibrations, and relaxed with its cell in r²SCAN (our DFT code). The gap with vibrations is from one snapshot, so its difference from the gap at rest is noisy. A gap is at Γ. It passes over one filled level for every 20 anions, and up to as many empty ones that are spread over fewer than ten atoms. The optical permittivity is from r²SCAN in VASP.", "check_against_measurements": {"summary": "Barriers for holes were compared with 18 photoemission values from three groups, mostly of simple oxides on GaN. A change of insulator within one group's values was 0.63 eV off, against 1.03 eV for predicting no change, but among the metal oxides alone it was hardly better than predicting no change. Barriers for electrons failed the same check (1.6 eV off, no better than no change), and oxynitrides, the interface's own dipole and the other properties are unchecked.", "properties": {"barrier for holes": {"bar": "missed, with an error in a change of 0.63 eV, where 0.5 was allowed and predicting no change gives 1.03", "least_change_taken_as_resolved": "0.65 eV"}}, "failed": {"barrier for electrons": "an error in a change of 1.63 eV, against a bar of 0.50 and 1.60 for predicting no change"}}, "known_limit": "Against 12 measured cases on GaN and SiC, ten of this method's conduction edges were within about 0.8 eV, as often high as low. MgO's was about 3 eV too low, and that of an oxide of Al and Ti 1.5 eV too high. So a change in the barrier for electrons between insulators was no better than predicting none.", "caveats": ["By our own rule, a cell is partly crystallised if its cations' strongest Bragg peak is over half a perfect crystal's. Glassy ones have 0.15 to 0.4 of it, and some lie between.", "The hybrid's gaps of these glasses can miss those of real films by about 2 eV either way. Silica's is 9.9 eV against a measured 8.9 (Afanas'ev and Stesmans, 2000), and MgO's barriers on GaN are 2.3 eV for holes and 0.1 for electrons, against a measured 1.2 and 2.8 (Supardan and colleagues, 2019)."], "quench_ps": 13.8, "partly_crystallised": false, "density_g_cm3": 9.096, "optical_permittivity_zz": 4.333, "gap_ev": {"r2scan": 4.103, "hse06": 5.064, "dielectric_dependent_pbe0": 5.643, "dielectric_dependent_pbe0_with_vibrations": 5.421}, "cations": {"Hf": {"anions_around": 6.235, "median_bond_angstrom": 2.104}}, "largest_force_left_ev_angstrom": 0.016, "structure_from_learned_potential": {"lattice_angstrom": [[10.989, 0.0, 0.0], [0.0, 10.989, 0.0], [0.0, 0.0, 10.989]], "sites_fractional": [["O", 0.9393, 0.6249, 0.7774], ["Hf", 0.212, 0.1061, 0.3888], ["Hf", 0.3298, 0.8876, 0.9713], ["O", 0.1474, 0.2141, 0.252], ["O", 0.7487, 0.7092, 0.5512], ["O", 0.2226, 0.7149, 0.006], ["O", 0.8783, 0.3199, 0.2008], ["Hf", 0.0397, 0.2776, 0.9171], ["O", 0.1845, 0.4403, 0.5705], ["O", 0.0868, 0.9966, 0.4836], ["Hf", 0.5975, 0.8218, 0.5268], ["O", 0.2349, 0.5934, 0.2378], ["O", 0.4975, 0.6095, 0.9544], ["O", 0.2789, 0.1351, 0.5962], ["N", 0.5939, 0.9797, 0.2149], ["Hf", 0.5569, 0.7563, 0.8461], ["O", 0.5235, 0.9751, 0.6286], ["O", 0.023, 0.7527, 0.1282], ["Hf", 0.4922, 0.1302, 0.2137], ["O", 0.1464, 0.9373, 0.0006], ["O", 0.7366, 0.4499, 0.0741], ["Hf", 0.3492, 0.6688, 0.6447], ["O", 0.9052, 0.6016, 0.0122], ["O", 0.3375, 0.5988, 0.4663], ["Hf", 0.5391, 0.4398, 0.0373], ["O", 0.5418, 0.767, 0.3675], ["O", 0.8995, 0.1098, 0.3432], ["N", 0.929, 0.39, 0.823], ["Hf", 0.2992, 0.3178, 0.6419], ["O", 0.8921, 0.0857, 0.6161], ["Hf", 0.1868, 0.7729, 0.2115], ["Hf", 0.7932, 0.532, 0.5039], ["O", 0.3532, 0.8259, 0.1581], ["O", 0.0161, 0.1165, 0.8239], ["O", 0.2034, 0.2206, 0.9904], ["O", 0.6259, 0.4082, 0.8695], ["O", 0.3636, 0.042, 0.8561], ["Hf", 0.5366, 0.8131, 0.1874], ["O", 0.8302, 0.3652, 0.4234], ["O", 0.5131, 0.2483, 0.0531], ["O", 0.1718, 0.9695, 0.2601], ["Hf", 0.7631, 0.0518, 0.2249], ["Hf", 0.2211, 0.4136, 0.1825], ["O", 0.3323, 0.368, 0.3204], ["O", 0.6882, 0.8699, 0.7514], ["Hf", 0.1294, 0.8287, 0.563], ["Hf", 0.3526, 0.9727, 0.6859], ["O", 0.6352, 0.482, 0.4198], ["Hf", 0.3752, 0.209, 0.9433], ["Hf", 0.9091, 0.0092, 0.9342], ["O", 0.5154, 0.8611, 0.9887], ["Hf", 0.3157, 0.5719, 0.919], ["O", 0.9761, 0.5406, 0.5381], ["O", 0.7214, 0.9621, 0.5167], ["Hf", 0.7075, 0.3795, 0.2678], ["Hf", 0.8409, 0.7579, 0.1854], ["O", 0.3559, 0.5158, 0.7463], ["N", 0.6553, 0.2105, 0.259], ["O", 0.9845, 0.1429, 0.0478], ["O", 0.1213, 0.7445, 0.3899], ["Hf", 0.7068, 0.0548, 0.6839], ["Hf", 0.1442, 0.5594, 0.4311], ["O", 0.68, 0.7261, 0.1244], ["Hf", 0.979, 0.2854, 0.3595], ["N", 0.3638, 0.7912, 0.8043], ["Hf", 0.1539, 0.0814, 0.1088], ["O", 0.1577, 0.6644, 0.6337], ["Hf", 0.5819, 0.3721, 0.6941], ["Hf", 0.793, 0.4987, 0.8859], ["O", 0.828, 0.8818, 0.3167], ["Hf", 0.0411, 0.7018, 0.9376], ["Hf", 0.452, 0.48, 0.3908], ["Hf", 0.8306, 0.7585, 0.7179], ["N", 0.0635, 0.4475, 0.3036], ["O", 0.6442, 0.2166, 0.6562], ["O", 0.7155, 0.6583, 0.8348], ["O", 0.8478, 0.5974, 0.2784], ["Hf", 0.0761, 0.1165, 0.6534], ["O", 0.0912, 0.2253, 0.4932], ["O", 0.7321, 0.4734, 0.662], ["Hf", 0.9383, 0.4819, 0.1577], ["O", 0.1454, 0.296, 0.7502], ["N", 0.3434, 0.4265, 0.0278], ["O", 0.4519, 0.3833, 0.5536], ["O", 0.9403, 0.8405, 0.8614], ["Hf", 0.8966, 0.9703, 0.4665], ["O", 0.539, 0.4638, 0.2182], ["O", 0.9469, 0.8352, 0.5909], ["O", 0.3493, 0.0712, 0.0873], ["O", 0.8332, 0.9466, 0.0903], ["O", 0.0743, 0.4085, 0.0575], ["O", 0.5291, 0.7012, 0.6496], ["O", 0.3177, 0.842, 0.555], ["Hf", 0.0515, 0.488, 0.7089], ["O", 0.4203, 0.2821, 0.778], ["O", 0.7681, 0.0739, 0.8534], ["O", 0.1375, 0.5584, 0.859], ["O", 0.1583, 0.9554, 0.7004], ["O", 0.3847, 0.1089, 0.356]]}, "structure_after_r2scan": {"lattice_angstrom": [[11.361, -0.273, 0.224], [-0.273, 10.647, -0.144], [0.224, -0.144, 10.724]], "sites_fractional": [["O", 0.9545, 0.6576, 0.788], ["Hf", 0.2044, 0.1185, 0.3821], ["Hf", 0.3386, 0.8748, 0.9812], ["O", 0.1501, 0.2195, 0.2366], ["O", 0.7568, 0.7221, 0.5109], ["O", 0.2276, 0.7007, 0.0303], ["O", 0.8818, 0.335, 0.1862], ["Hf", 0.0384, 0.2797, 0.9175], ["O", 0.1704, 0.4412, 0.5762], ["O", 0.086, 0.9966, 0.4853], ["Hf", 0.604, 0.8204, 0.519], ["O", 0.2478, 0.595, 0.2522], ["O", 0.4958, 0.6018, 0.9686], ["O", 0.2706, 0.1588, 0.5639], ["N", 0.5693, 0.9576, 0.2621], ["Hf", 0.5588, 0.7473, 0.8544], ["O", 0.5315, 0.9871, 0.6174], ["O", 0.0307, 0.7141, 0.1505], ["Hf", 0.4874, 0.1121, 0.2041], ["O", 0.15, 0.9048, 0.995], ["O", 0.7181, 0.4295, 0.0559], ["Hf", 0.3498, 0.6814, 0.6561], ["O", 0.8994, 0.6048, 0.0174], ["O", 0.3401, 0.6001, 0.4809], ["Hf", 0.5377, 0.4274, 0.0272], ["O", 0.5336, 0.71, 0.3728], ["O", 0.9036, 0.0964, 0.3395], ["N", 0.9275, 0.3963, 0.8304], ["Hf", 0.302, 0.3422, 0.6391], ["O", 0.8862, 0.0794, 0.6081], ["Hf", 0.191, 0.7719, 0.2224], ["Hf", 0.8239, 0.5472, 0.4595], ["O", 0.3583, 0.8276, 0.1717], ["O", 0.9816, 0.1163, 0.8235], ["O", 0.1928, 0.1938, 0.9639], ["O", 0.6177, 0.4218, 0.8357], ["O", 0.3726, 0.0161, 0.8518], ["Hf", 0.5303, 0.7892, 0.1964], ["O", 0.8311, 0.3591, 0.4213], ["O", 0.5131, 0.232, 0.0392], ["O", 0.164, 0.9691, 0.2551], ["Hf", 0.7332, 0.045, 0.2811], ["Hf", 0.2294, 0.4065, 0.1932], ["O", 0.3314, 0.3862, 0.3384], ["O", 0.698, 0.8609, 0.7069], ["Hf", 0.1355, 0.8427, 0.5853], ["Hf", 0.3636, 0.0335, 0.6697], ["O", 0.6451, 0.4718, 0.4386], ["Hf", 0.3669, 0.1992, 0.9403], ["Hf", 0.8675, 0.0235, 0.9507], ["O", 0.5227, 0.8635, 0.9968], ["Hf", 0.3119, 0.5652, 0.9252], ["O", 0.981, 0.5653, 0.5391], ["O", 0.724, 0.9733, 0.472], ["Hf", 0.7118, 0.3828, 0.2531], ["Hf", 0.8406, 0.7756, 0.1372], ["O", 0.3404, 0.5043, 0.7466], ["N", 0.6479, 0.2031, 0.2574], ["O", 0.9818, 0.1348, 0.0546], ["O", 0.1396, 0.7547, 0.4079], ["Hf", 0.7115, 0.0636, 0.6697], ["Hf", 0.1603, 0.5651, 0.4386], ["O", 0.6785, 0.7203, 0.1291], ["Hf", 0.9706, 0.2785, 0.3472], ["N", 0.3723, 0.7478, 0.8362], ["Hf", 0.1414, 0.068, 0.0951], ["O", 0.166, 0.6733, 0.6472], ["Hf", 0.6193, 0.4025, 0.6456], ["Hf", 0.7904, 0.4987, 0.8918], ["O", 0.8675, 0.8467, 0.3059], ["Hf", 0.0535, 0.7169, 0.9517], ["Hf", 0.4695, 0.5036, 0.3928], ["Hf", 0.8175, 0.7229, 0.6936], ["N", 0.0676, 0.4533, 0.3094], ["O", 0.6657, 0.2349, 0.6333], ["O", 0.7207, 0.6714, 0.8536], ["O", 0.8292, 0.5722, 0.2728], ["Hf", 0.0629, 0.1293, 0.6523], ["O", 0.0738, 0.2298, 0.4828], ["O", 0.766, 0.5266, 0.6558], ["Hf", 0.9676, 0.5008, 0.163], ["O", 0.1349, 0.294, 0.7481], ["N", 0.3455, 0.4026, 0.0262], ["O", 0.4612, 0.3975, 0.5574], ["O", 0.9182, 0.8465, 0.9589], ["Hf", 0.9068, 0.944, 0.4598], ["O", 0.5463, 0.4622, 0.2171], ["O", 0.9536, 0.8353, 0.6095], ["O", 0.3367, 0.0652, 0.0826], ["O", 0.7887, 0.9687, 0.1154], ["O", 0.0918, 0.4108, 0.0569], ["O", 0.5319, 0.6964, 0.6474], ["O", 0.3228, 0.8595, 0.5843], ["Hf", 0.046, 0.5038, 0.7144], ["O", 0.3909, 0.231, 0.7549], ["O", 0.7378, 0.0719, 0.8498], ["O", 0.1373, 0.5646, 0.8652], ["O", 0.168, 0.9904, 0.7069], ["O", 0.3734, 0.1226, 0.3396]]}, "run_times": ["r²SCAN and HSE06 on the channel's crystal in our DFT code (8 atoms): 8 s on 16 vCPUs (Intel Xeon).", "melt, quench and vibrations of the glass with PET-MAD, 6 runs (99 atoms): 1,754 to 2,446 s each on 4 vCPUs (AMD EPYC).", "r²SCAN relaxation of the glass in our DFT code, 6 runs (99 atoms): 129 to 827 s each on 16 vCPUs (AMD EPYC, Intel Xeon).", "levels of the glass in our DFT code, once with HSE06 and twice with dielectric-dependent PBE0, 6 runs (99 atoms): 423 to 873 s each on 16 vCPUs (AMD EPYC, Intel Xeon).", "melt and quench of the insulator on the channel with PET-MAD, 10 runs (275 atoms): 788 to 2,543 s each on 16 vCPUs (AMD EPYC, Intel Xeon).", "r²SCAN relaxation of the stack in our DFT code, 10 runs (371 atoms): 254 to 537 s each on 16 vCPUs (AMD EPYC, Intel Xeon)."]}